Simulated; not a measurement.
{"formula": "Si2ON2", "space_group": "Cmc2_1", "property": "the elastic constants, and the bulk, shear and Young's moduli", "method": {"name": "small strains, starting from the crystal as relaxed in PBEsol", "program": "our DFT code", "run_in": "PBEsol", "as_run": ["Our DFT code strained the relaxed crystal, in PBEsol."], "in_general": "The cell is strained slightly along each independent direction, its atoms are relaxed, and the elastic constants are read from the stresses, in the ground state's own method and magnetic order. The moduli are Hill's means for a dense polycrystal at 0 K. They say how a perfect crystal gives at first, and nothing of when it yields or breaks. Our DFT code, VASP or ABINIT gives the forces and stresses, and our own scripts fit the constants to them. Outside our DFT code they also relax the atoms, and they correct VASP's stress for its cutoff."}, "notes": ["Our DFT code strained the relaxed crystal, in PBEsol."], "values": {"bulk_modulus_in_GPa": 125, "shear_modulus_in_GPa": 93, "Young's_modulus_in_GPa": 223}, "structure": {"cell": {"a": 8.919, "b": 5.518, "c": 4.865}, "sites": [["Si", "8b", 0.1766, 0.1509, 0], ["O", "4a", 0, 0.2122, 0.0531], ["N", "8b", 0.2182, 0.124, 0.6549]], "relaxed_in": "PBEsol", "starting_structure": "a measured one from the Crystallography Open Database"}, "notes_on_the_results": {"notes": ["Elastic constants in GPa (atoms relaxed under strains of about 1%, x along a and y in the plane of a and b): C₁₁ = 296, C₁₂ = 72.6, C₁₃ = 46.9, C₂₂ = 228, C₂₃ = 31.6, C₃₃ = 306, C₄₄ = 131, C₅₅ = 57.4, C₆₆ = 72.8.", "A polycrystal, by Hill's mean: bulk modulus 125 GPa, shear modulus 92.6 GPa, Young's modulus 223 GPa, Poisson's ratio 0.20."]}, "run_times": {"this_calculation": ["Our DFT code, PBEsol relaxation in a fixed cell for the elastic constants, 7 runs (10 atoms, 160 k-points): from 9 s (3 steps) to 21 s (5 steps) on 4 vCPUs (AMD EPYC), summing to 1.9 min."]}}